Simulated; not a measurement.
{"subject": "A step of wet etching: the Si–Si bond of Si(SiH₃)₂(OH)–SiH₃, attacked in water by HF₂⁻, with 1 further water molecule", "context": "The cluster is a free molecule that stands for one site of silicon, with no lattice to hold it. The etchant is met in buffered and dilute HF. Clusters and etchants are crossed systematically, so this needn't be a workable etch, and one step's rate isn't a film's etch rate.", "cluster_smiles": "O[Si:1]([SiH3])([SiH3])[SiH3:2]", "etchant_smiles": "[F-:3].F", "numbered_atoms": "1 is the centre, 2 leaves it, and 3 or an atom like it attacks. Protons on N, O, S and halogens are free to move, so the names are of the starting forms.", "total_charge": -1, "method": {"search": "A learned potential (OrbMol-v2), with a correction for the solvent that we fitted to DFT, searched at random for the complexes, intermediates and saddles, with protons passing directly or by way of the other molecules. It kept only paths on which the named etchant breaks the named bond, though a water may bind the centre too, and which leave the cluster's other bonds whole. So an attack by another of the molecules, on another bond or on a capping group may be faster. Most of that search ran on a quicker network that we taught to copy the potential, which then refined the lowest. All structures are closed shells, so no path by way of radicals, or of the solid's own electrons and holes, was searched.", "structures_and_vibrations": "B3LYP-D4 in PySCF, in a C-PCM continuum of water with SMD's radii (but at least 2 Å for metals), then converged the lowest candidates, followed each saddle downhill to both its ends by relaxations in short steps, and gave the vibrations, by differences of its forces. Its basis is def2-SVP on H to F, and def2-TZVP on heavier atoms without the main groups' f functions, with diffuse functions on N, chalcogens and halogens. Every structure, vibration and energy here is from DFT or beyond. ", "energies": "Final energies are single points by PySCF, in the def2-TZVPD basis with density fitting, in SMD's continuum of water at 25 °C, with SMD18's radii for Br and I and at least 2 Å for each metal. Elements past Kr have def2's scalar-relativistic core potentials, and there is no other relativity, no spin–orbit coupling and no counterpoise correction. The second continuum is C-PCM, with 1.2 times the van der Waals radii (1.32 Å for H, and at least 2.4 Å for metals) and no surface tensions. The values in a vacuum are on the same structures. There most ions with two or more negative charges don't bind their last electrons, which only the basis holds in. CCSD(T) is a composite estimate of its basis limit in a vacuum, with ωB97M-V's solvation energy added: Hartree–Fock in quadruple zeta, MP2's correlation extrapolated from triple and quadruple zeta (both by PySCF), and Psi4's DLPNO-CCSD(T) less its local MP2 in triple zeta, with its normal cut-offs, but for a tight one on pairs and looser ones on triples. The bases are jun-cc-pV(n+d)Z for H, B to F and Al to Cl, cc-pwCVnZ for the d block, and aug-cc-pwCVnZ less its highest diffuse shell for the heavier p block, with core potentials from Cu on. The d block's outer cores and the heavier p block's d shells are correlated, and other cores are frozen. On 14 small reactions of ours, the local approximation was 0.014 eV (0.6% of their mean size) from canonical CCSD(T) on average, and at most 0.04 eV (3%), and bound every complex a little too weakly.", "charges_and_bond_orders": "Charges, Wiberg's bond orders (both in intrinsic atomic orbitals) and frontier levels are ωB97M-V's in SMD. Atoms are numbered by their lines in that point's own structure, and angles are in degrees.", "free_energies": "A free energy adds to each method's energy the zero-point and thermal terms of a rigid rotor and harmonic oscillator, with Grimme's free-rotor entropy for soft modes, at 1 mol/L. Each state is the lowest arrangement that was found for it, with no symmetry number or entropy of conformers, so values are for one bond. Changes of conformer and of hydrogen bonds, the moves of protons away from an intermediate's centre or within the reactants' and products' complexes, and a metal's uptake of water are all taken to be fast.", "barriers_and_rates": "The barrier is the largest rise in free energy along the path, from the separate reactants, their complex, or any intermediate that is reached before that rise's top. B3LYP-D4, with estimated thermal terms, judges which minima off the path are so reached. But where such a minimum seemed deep enough to raise the barrier, and its way in lay within about 30 kJ/mol of that top, ωB97M-V at 25 °C settles it for all methods. Every method's barrier is along the path that is lowest by ωB97M-V, which needn't be its own lowest. Rates are Eyring's, with no tunnelling or recrossing. The continuum is that of pure water at 25 °C at every temperature, which is a rough stand-in for a hot or concentrated bath, and its own entropy is counted in the energy. Bringing molecules together costs a gas's entropy here, so a barrier from the separate reactants probably grows too fast with temperature, by roughly 15 kJ/mol in 100 K, and these rates give no reliable activation energy."}, "known_errors": "These calculations missed their check against measurements, in every method. On 31 measured rates of molecules in water, ωB97M-V's barriers are 13 kJ/mol (17%) off on average, which is over a hundredfold in rate. It orders 49 of 53 clearly different pairs of molecules' rates rightly, but its differences are about as far off as the measured ones are large. Against 19 etch rates of Si, Ge and their compounds, each taken as one site's barrier, it's 27 kJ/mol (30%) off, and orders only 16 of 21 clear pairs rightly, so it doesn't predict selectivities. Its 22 activation energies are 30 kJ/mol (51%) too low on average. No molecule tested an oxidation, fluoride's attack on Si, or any bond of Si or Ge but Si–O, and nothing tested HfO₂, ZrO₂, a low-k film or any III–V compound but AlN. For Si–Si and Si–H bonds, ωB97M-V's barriers are 4 kJ/mol (5%) off on average against five etch rates of silicon, in baths with no oxidant. The continuum alone hydrates a small ion too weakly, so with few waters the separate reactants lie too high, by tens of kJ/mol where there are none, and the levels above them are too low. The barrier can still be much higher, with so little water to carry a proton or hydrate the group that leaves. In our own tests, three new searches in place of the one, with an earlier and less thorough way of following them up, moved 102 barriers by 4 kJ/mol (6%) on average, 13 of them by over 10, and by at most 26. Converging and vibrating the structures again in a triple-zeta basis on every atom moved 21 smaller cases' barriers by 1.2 kJ/mol (1.4%) on average, and by at most 4. The forces leave out the grid's response. Adding it, on a finer grid, moved 34 structures' free energies by 0.3 kJ/mol on average (0.4% of a typical barrier), and by at most 3.", "separate_reactants": {"about": "The zero of every level is the cluster alone at 1 mol/L, and the etchant together with its waters at 1 mol/L, each in the continuum.", "cluster": {"centre": "Si2", "centre's_charge": 0.52, "centre's_neighbours": [{"atoms": "Si2–Si5", "group": "SiH₃, which leaves", "length_ang": 2.355, "bond_order": 0.95, "charge": 0.36}, {"atoms": "Si2–O1", "group": "OH", "length_ang": 1.682, "bond_order": 0.74, "charge": -0.9, "hydrogen_bonds_accepted": 0, "angle_from_the_leaving_atom": 111}, {"atoms": "Si2–Si3", "group": "SiH₃", "length_ang": 2.348, "bond_order": 0.97, "charge": 0.39, "angle_from_the_leaving_atom": 110}, {"atoms": "Si2–Si4", "group": "SiH₃", "length_ang": 2.355, "bond_order": 0.95, "charge": 0.36, "angle_from_the_leaving_atom": 109}], "highest_filled_eV": -9.275, "lowest_empty_eV": 0.667}, "etchant_with_its_waters": {"molecules": "HF₂⁻ + H₂O", "highest_filled_eV": -11.22, "imaginary_modes_counted_as_real_per_cm": ["16i"]}}, "mechanism": "associative: the centre takes a new group, and the bond breaks afterwards", "lowest_path_found": [{"point": "the reactants' complex", "molecules": "Si₄H₁₀O + HF₂⁻ + H₂O", "free_energy_at_25_C_kJ_per_mol": {"ωB97M-V": 15.8, "PBE0-D3(BJ)": 14.6, "r²SCAN-D4": 9.2, "LC-ωPBE-D3(BJ)": 19.7, "CCSD(T)": 16.8, "ωB97M-V in C-PCM": 15.7}, "energy_without_thermal_terms_by_ωB97M-V_kJ_per_mol": -36.8, "centre": "Si2", "centre's_charge": 0.51, "centre's_neighbours": [{"atoms": "Si2–Si5", "group": "SiH₃, which leaves", "length_ang": 2.347, "bond_order": 0.97, "charge": 0.38}, {"atoms": "Si2–O1", "group": "OH", "length_ang": 1.672, "bond_order": 0.75, "charge": -0.91, "hydrogen_bonds_accepted": 1, "angle_from_the_leaving_atom": 107}, {"atoms": "Si2–Si3", "group": "SiH₃", "length_ang": 2.356, "bond_order": 0.95, "charge": 0.34, "angle_from_the_leaving_atom": 109}, {"atoms": "Si2–Si4", "group": "SiH₃", "length_ang": 2.354, "bond_order": 0.95, "charge": 0.36, "angle_from_the_leaving_atom": 110}], "imaginary_modes_counted_as_real_per_cm": ["6i"]}, {"point": "saddle 1", "what": "Between the two ends of its descents, Si2–F7 forms.", "unstable_mode_per_cm": "113i", "that_mode_mostly_changes": ["Si2–F7"], "free_energy_at_25_C_kJ_per_mol": {"ωB97M-V": 50.5, "PBE0-D3(BJ)": 58.1, "r²SCAN-D4": 50.1, "LC-ωPBE-D3(BJ)": 61.5, "CCSD(T)": 59.0, "ωB97M-V in C-PCM": 50.3}, "energy_without_thermal_terms_by_ωB97M-V_kJ_per_mol": -9.9, "centre": "Si2", "centre's_charge": 0.67, "centre's_neighbours": [{"atoms": "Si2–Si5", "group": "SiH₃, which leaves", "length_ang": 2.347, "bond_order": 0.94, "charge": 0.33}, {"atoms": "Si2–O1", "group": "OH", "length_ang": 1.693, "bond_order": 0.71, "charge": -0.91, "hydrogen_bonds_accepted": 0, "angle_from_the_leaving_atom": 120}, {"atoms": "Si2–Si3", "group": "SiH₃", "length_ang": 2.403, "bond_order": 0.87, "charge": 0.24, "angle_from_the_leaving_atom": 97}, {"atoms": "Si2–Si4", "group": "SiH₃", "length_ang": 2.35, "bond_order": 0.93, "charge": 0.34, "angle_from_the_leaving_atom": 117}, {"atoms": "Si2–F7", "group": "F", "length_ang": 2.121, "bond_order": 0.2, "charge": -0.69, "hydrogen_bonds_accepted": 1, "angle_from_the_leaving_atom": 88}]}, {"point": "intermediate 1", "what": "an adduct", "molecules": "Si₄H₁₀OF⁻ + HF + H₂O", "free_energy_at_25_C_kJ_per_mol": {"ωB97M-V": 31.0, "PBE0-D3(BJ)": 42.0, "r²SCAN-D4": 35.4, "LC-ωPBE-D3(BJ)": 40.0, "CCSD(T)": 40.1, "ωB97M-V in C-PCM": 32.5}, "energy_without_thermal_terms_by_ωB97M-V_kJ_per_mol": -24.2, "centre": "Si2", "centre's_charge": 0.56, "centre's_neighbours": [{"atoms": "Si2–Si5", "group": "SiH₃, which leaves", "length_ang": 2.348, "bond_order": 0.95, "charge": 0.37}, {"atoms": "Si2–O1", "group": "OH", "length_ang": 1.858, "bond_order": 0.47, "charge": -0.85, "hydrogen_bonds_accepted": 1, "angle_from_the_leaving_atom": 97}, {"atoms": "Si2–Si3", "group": "SiH₃", "length_ang": 2.346, "bond_order": 0.96, "charge": 0.38, "angle_from_the_leaving_atom": 120}, {"atoms": "Si2–Si4", "group": "SiH₃", "length_ang": 2.35, "bond_order": 0.96, "charge": 0.37, "angle_from_the_leaving_atom": 119}, {"atoms": "Si2–F6", "group": "F", "length_ang": 1.911, "bond_order": 0.32, "charge": -0.66, "hydrogen_bonds_accepted": 1, "angle_from_the_leaving_atom": 85}], "imaginary_modes_counted_as_real_per_cm": ["17i"]}, {"point": "held point 1", "what": "No lower saddle was found for this part, in which Si2–Si5 breaks. In its place this is the structure relaxed with Si2–Si5 held apart, from which DFT falls to the bonded side when it's let go.", "force_left_on_that_bond_eV_per_ang": 0.08, "free_energy_at_25_C_kJ_per_mol": {"ωB97M-V": 73.9, "PBE0-D3(BJ)": 83.1, "r²SCAN-D4": 77.0, "LC-ωPBE-D3(BJ)": 98.9, "CCSD(T)": 82.1, "ωB97M-V in C-PCM": 69.4}, "energy_without_thermal_terms_by_ωB97M-V_kJ_per_mol": 19.2, "centre": "Si2", "centre's_charge": 1.1, "centre's_neighbours": [{"atoms": "Si2–Si5", "group": "SiH₃, which leaves", "length_ang": 3.817, "bond_order": 0.06, "charge": -0.27}, {"atoms": "Si2–O1", "group": "OH", "length_ang": 1.664, "bond_order": 0.72, "charge": -0.86, "hydrogen_bonds_accepted": 1, "angle_from_the_leaving_atom": 92}, {"atoms": "Si2–Si3", "group": "SiH₃", "length_ang": 2.358, "bond_order": 0.94, "charge": 0.33, "angle_from_the_leaving_atom": 67}, {"atoms": "Si2–Si4", "group": "SiH₃", "length_ang": 2.359, "bond_order": 0.93, "charge": 0.33, "angle_from_the_leaving_atom": 72}, {"atoms": "Si2–F7", "group": "F", "length_ang": 1.647, "bond_order": 0.59, "charge": -0.6, "hydrogen_bonds_accepted": 0, "angle_from_the_leaving_atom": 167}], "other_imaginary_modes_counted_as_real_per_cm": ["8i"]}, {"point": "intermediate 2", "what": "an intermediate with the bond broken and a new group on the centre", "molecules": "Si₃H₇OF + SiH₃⁻ + HF + H₂O", "free_energy_at_25_C_kJ_per_mol": {"ωB97M-V": 60.6, "PBE0-D3(BJ)": 67.4, "r²SCAN-D4": 57.2, "LC-ωPBE-D3(BJ)": 84.0, "CCSD(T)": 66.0, "ωB97M-V in C-PCM": 55.9}, "energy_without_thermal_terms_by_ωB97M-V_kJ_per_mol": 17.6, "centre": "Si2", "centre's_charge": 1.1, "centre's_neighbours": [{"atoms": "Si2–Si5", "group": "SiH₃, which leaves", "length_ang": 4.048, "bond_order": 0, "charge": -0.18}, {"atoms": "Si2–O1", "group": "OH", "length_ang": 1.637, "bond_order": 0.82, "charge": -0.91, "hydrogen_bonds_accepted": 1, "angle_from_the_leaving_atom": 46}, {"atoms": "Si2–Si3", "group": "SiH₃", "length_ang": 2.359, "bond_order": 0.93, "charge": 0.31, "angle_from_the_leaving_atom": 70}, {"atoms": "Si2–Si4", "group": "SiH₃", "length_ang": 2.352, "bond_order": 0.94, "charge": 0.34, "angle_from_the_leaving_atom": 146}, {"atoms": "Si2–F7", "group": "F", "length_ang": 1.648, "bond_order": 0.58, "charge": -0.6, "hydrogen_bonds_accepted": 0, "angle_from_the_leaving_atom": 104}], "imaginary_modes_counted_as_real_per_cm": ["22i"]}, {"point": "saddle 2", "what": "Between the two ends of its descents, H19 moves from O1 to Si5.", "unstable_mode_per_cm": "294i", "that_mode_mostly_changes": ["Si5–H19", "O1–H19"], "free_energy_at_25_C_kJ_per_mol": {"ωB97M-V": 59.9, "PBE0-D3(BJ)": 65.6, "r²SCAN-D4": 53.9, "LC-ωPBE-D3(BJ)": 82.2, "CCSD(T)": 65.4, "ωB97M-V in C-PCM": 54.7}, "energy_without_thermal_terms_by_ωB97M-V_kJ_per_mol": 20.1, "note": "By ωB97M-V, with the thermal terms, it lies under a neighbouring minimum, and so is no barrier from that side.", "centre": "Si2", "centre's_charge": 1.1, "centre's_neighbours": [{"atoms": "Si2–Si5", "group": "SiH₃, which leaves", "length_ang": 4.023, "bond_order": 0, "charge": -0.13}, {"atoms": "Si2–O1", "group": "OH", "length_ang": 1.633, "bond_order": 0.83, "charge": -0.92, "hydrogen_bonds_accepted": 1, "angle_from_the_leaving_atom": 45}, {"atoms": "Si2–Si3", "group": "SiH₃", "length_ang": 2.36, "bond_order": 0.93, "charge": 0.31, "angle_from_the_leaving_atom": 70}, {"atoms": "Si2–Si4", "group": "SiH₃", "length_ang": 2.353, "bond_order": 0.94, "charge": 0.34, "angle_from_the_leaving_atom": 146}, {"atoms": "Si2–F7", "group": "F", "length_ang": 1.649, "bond_order": 0.58, "charge": -0.6, "hydrogen_bonds_accepted": 0, "angle_from_the_leaving_atom": 105}], "other_changing_bonds": [{"atoms": "O1–H19", "length_ang": 1.121, "bond_order": 0.51}, {"atoms": "Si5–H19", "length_ang": 1.984, "bond_order": 0.39}]}, {"point": "the products' complex", "molecules": "Si₃H₇OF₂⁻ + SiH₄ + H₂O", "free_energy_at_25_C_kJ_per_mol": {"ωB97M-V": -101.6, "PBE0-D3(BJ)": -63.8, "r²SCAN-D4": -84.3, "LC-ωPBE-D3(BJ)": -77.0, "CCSD(T)": -89.5, "ωB97M-V in C-PCM": -93.9}, "energy_without_thermal_terms_by_ωB97M-V_kJ_per_mol": -155.0, "centre": "Si2", "centre's_charge": 1.2, "centre's_neighbours": [{"atoms": "Si2–Si5", "group": "SiH₄, which leaves", "length_ang": 4.537, "bond_order": 0, "charge": 0.57}, {"atoms": "Si2–O1", "group": "OH", "length_ang": 1.691, "bond_order": 0.7, "charge": -0.92, "hydrogen_bonds_accepted": 0}, {"atoms": "Si2–Si3", "group": "SiH₃", "length_ang": 2.359, "bond_order": 0.9, "charge": 0.28}, {"atoms": "Si2–Si4", "group": "SiH₃", "length_ang": 2.359, "bond_order": 0.9, "charge": 0.28}, {"atoms": "Si2–F6", "group": "F", "length_ang": 1.733, "bond_order": 0.46, "charge": -0.67, "hydrogen_bonds_accepted": 0}, {"atoms": "Si2–F7", "group": "F", "length_ang": 1.847, "bond_order": 0.37, "charge": -0.65, "hydrogen_bonds_accepted": 1}], "imaginary_modes_counted_as_real_per_cm": ["17i"]}], "barrier": {"at_25_C_kJ_per_mol": {"ωB97M-V": 73.9, "PBE0-D3(BJ)": 83.1, "r²SCAN-D4": 77.0, "LC-ωPBE-D3(BJ)": 98.9, "CCSD(T)": 82.1, "ωB97M-V in C-PCM": 69.4}, "range_over_the_methods_kJ_per_mol": 29.5, "that_range_as_percent_of_ωB97M-V's_barrier": 40, "by_ωB97M-V_it_runs": "from the separate reactants to held point 1", "its_parts_by_ωB97M-V_kJ_per_mol": {"energy_in_a_vacuum": -81.6, "the_continuum": 100.9, "zero_point_energy": 4.6, "thermal_enthalpy": -0.7, "minus_T_times_entropy": 50.8}, "the_same_rise_by_the_structures'_B3LYP-D4_kJ_per_mol": 94.2}, "rates": [{"celsius": 25, "barrier_by_ωB97M-V_kJ_per_mol": 73.9, "log10_of_the_rate_per_second_with_1_mol_per_L_of_etchant": {"ωB97M-V": -0.2, "PBE0-D3(BJ)": -1.8, "r²SCAN-D4": -0.7, "LC-ωPBE-D3(BJ)": -4.5, "CCSD(T)": -1.6, "ωB97M-V in C-PCM": 0.6}, "log10_of_the_dilute_rate_constant_from_the_separate_reactants_by_ωB97M-V_L_per_mol_s": -0.2}, {"celsius": 80, "barrier_by_ωB97M-V_kJ_per_mol": 83.3, "log10_of_the_rate_per_second_with_1_mol_per_L_of_etchant": {"ωB97M-V": 0.5, "PBE0-D3(BJ)": -0.8, "r²SCAN-D4": 0.1, "LC-ωPBE-D3(BJ)": -3.1, "CCSD(T)": -0.7, "ωB97M-V in C-PCM": 1.2}}], "net_reaction": {"about": "That bond's reaction with the neutral reagent, between separate molecules in the continuum with no explicit water, each at 1 mol/L but for water, which is pure. Against eight measured equilibria, ωB97M-V's net reactions are 28 kJ/mol (109%) too favourable for the four in which HF replaces a borate's OH, and 6 (47%) off on average for the rest. Against the NBS tables (Wagman et al., J. Phys. Chem. Ref. Data 11, Suppl. 2, 1982), ωB97M-V in SMD hydrates a lone HF 14 kJ/mol (43%) too weakly, and a water 4 kJ/mol (16%) too strongly, which by itself makes the side with HF too high.", "smiles": "F + O[Si]([SiH3])([SiH3])[SiH3] >> O[Si](F)([SiH3])[SiH3] + [SiH4]", "free_energy_at_25_C_kJ_per_mol": {"ωB97M-V": -133.3, "PBE0-D3(BJ)": -108.3, "r²SCAN-D4": -126.1, "LC-ωPBE-D3(BJ)": -116.9, "CCSD(T)": -126.3, "ωB97M-V in C-PCM": -134.7}, "energy_without_thermal_terms_by_ωB97M-V_kJ_per_mol": -126.2}, "other_saddles_or_held_points": {"about": "These are the structures' own B3LYP-D4 energies, with no thermal terms, above the reactants' complex. None is on the paths above.", "list": [{"between": ["the reactants' complex", "the products' complex"], "is_a_saddle": true, "energy_kJ_per_mol": 109.7, "changing_bonds_ang": ["O–H 1.02", "Si–Si 3.73", "Si–H 2.28"]}]}, "starts_in_the_search": 8816, "doubts": ["Some of these results are doubtful; see the notes after them."], "series": ["Si–SiH₃, with OH or SiH₃ on the centre, in which what changes is the number of SiH₃ groups on the centre", "Si(OH)–SiH₃, with SiH₃ or GeH₃ on the centre, in which what changes is the number of GeH₃ groups on the centre", "M(OH) with three M′H₃ groups, one of which leaves, in which what changes is the elements M and M′", "Si(SiH₃)(OH)R–SiH₃, in which what changes is the group R on the centre", "Si(SiH₃)₂(OH)–SiH₃ with each etchant"], "structures_ang": {"the separate cluster": ["O 1.769 0.957 -0.796", "Si 0.400 0.199 -0.180", "Si 0.738 -2.098 -0.523", "Si 0.139 0.630 2.121", "Si -1.545 0.896 -1.312", "H 1.812 1.925 -0.749", "H 1.955 -2.570 0.191", "H -0.440 -2.839 0.001", "H 0.890 -2.403 -1.970", "H 1.317 0.153 2.893", "H -0.026 2.088 2.373", "H -1.073 -0.075 2.619", "H -1.761 2.358 -1.143", "H -2.724 0.178 -0.758", "H -1.449 0.602 -2.767"], "the reactants' complex": ["O -0.246 1.172 0.621", "Si 0.375 0.267 -0.640", "Si -0.006 -2.034 -0.309", "Si -0.587 0.890 -2.697", "Si 2.687 0.666 -0.693", "F -2.458 -0.620 3.055", "F -2.705 0.701 1.195", "O 0.251 0.028 3.205", "H -2.599 -0.002 2.173", "H -1.460 -2.315 -0.159", "H 0.498 -2.794 -1.486", "H 0.691 -2.535 0.905", "H 0.008 0.081 -3.795", "H -2.057 0.659 -2.689", "H -0.345 2.329 -2.988", "H 2.981 2.100 -0.959", "H 3.300 -0.150 -1.775", "H 3.317 0.290 0.601", "H -1.222 1.048 0.813", "H 0.256 0.496 2.346", "H -0.677 -0.276 3.277"], "saddle 1": ["O 1.352 -0.799 -2.096", "Si 0.278 -0.632 -0.797", "Si -0.818 -2.734 -1.197", "Si -1.573 0.800 -1.002", "Si 1.017 -1.097 1.382", "F -0.488 2.094 3.018", "F 1.272 1.235 -0.637", "O 1.010 2.885 1.265", "H 1.922 -0.017 -2.164", "H 0.075 -3.935 -1.165", "H -1.511 -2.795 -2.523", "H -1.885 -3.003 -0.183", "H -1.468 1.560 -2.281", "H -2.872 0.065 -1.050", "H -1.686 1.797 0.097", "H -0.166 -1.423 2.231", "H 1.783 -0.026 2.073", "H 1.880 -2.316 1.377", "H 1.102 2.229 0.501", "H 0.119 2.412 2.281", "H 0.655 3.698 0.873"], "intermediate 1": ["O -1.621 1.261 -0.308", "Si -0.330 -0.040 0.001", "Si 1.117 1.486 1.042", "Si -0.033 -0.526 -2.278", "Si -1.667 -1.466 1.301", "F 1.055 -1.305 0.363", "F -2.534 2.485 1.544", "O 3.496 -1.298 -0.731", "H -2.364 0.972 -0.859", "H 1.395 1.077 2.448", "H 0.622 2.891 1.080", "H 2.431 1.503 0.336", "H 0.242 -1.969 -2.521", "H 1.122 0.235 -2.837", "H -1.224 -0.154 -3.096", "H -1.153 -1.548 2.699", "H -3.094 -1.043 1.387", "H -1.655 -2.856 0.761", "H -2.146 1.958 0.745", "H 2.600 -1.300 -0.320", "H 3.740 -0.361 -0.760"], "held point 1": ["O 0.360 1.781 -0.558", "Si -0.568 0.538 -1.159", "Si 0.769 -1.231 -1.961", "Si -2.437 0.104 0.213", "Si 0.564 -1.833 1.610", "F -0.279 4.163 -0.317", "F -1.219 1.250 -2.494", "O 2.233 0.994 1.068", "H 2.204 1.459 1.920", "H 0.298 -2.548 -1.469", "H 2.195 -1.026 -1.605", "H 0.672 -1.244 -3.451", "H -3.003 -1.238 -0.075", "H -2.109 0.208 1.655", "H -3.481 1.121 -0.103", "H 1.387 -3.111 1.493", "H 0.352 -1.853 3.121", "H -0.781 -2.422 1.215", "H 1.115 1.553 0.078", "H 1.761 0.118 1.236", "H -0.033 3.216 -0.416"], "intermediate 2": ["O 0.333 0.379 0.398", "Si -0.757 0.256 -0.818", "Si -2.393 -1.383 -0.365", "Si 0.402 -0.012 -2.847", "Si -0.830 -0.610 3.137", "F 3.192 2.991 -1.146", "F -1.572 1.683 -0.932", "O 2.935 0.887 0.079", "H 3.351 0.933 0.954", "H -3.290 -0.987 0.751", "H -1.737 -2.674 -0.033", "H -3.227 -1.584 -1.583", "H 1.161 -1.291 -2.810", "H -0.549 -0.057 -3.988", "H 1.356 1.108 -3.060", "H -1.321 -2.046 3.215", "H -0.011 -0.574 4.418", "H -2.083 0.088 3.642", "H -0.015 0.059 1.374", "H 3.083 2.140 -0.632", "H 1.971 0.693 0.247"], "saddle 2": ["O -0.083 0.719 0.155", "Si -0.659 0.084 -1.235", "Si -1.603 -2.053 -0.904", "Si 1.016 0.195 -2.884", "Si -1.445 -0.486 2.669", "F 2.568 3.013 2.513", "F -1.897 1.030 -1.773", "O 2.364 1.711 0.451", "H 1.447 1.327 0.354", "H -1.946 -2.646 -2.226", "H -2.844 -1.997 -0.087", "H -0.621 -2.946 -0.237", "H 0.515 -0.330 -4.182", "H 1.468 1.598 -3.080", "H 2.180 -0.628 -2.458", "H -1.384 -1.990 2.857", "H -1.035 -0.045 4.063", "H -2.946 -0.287 2.776", "H -0.546 0.315 1.093", "H 2.966 0.950 0.456", "H 2.484 2.468 1.677"], "the products' complex": ["O -1.423 -2.642 -1.618", "Si -0.491 -1.465 -0.840", "Si -0.362 -1.565 1.514", "Si 0.291 0.325 -2.162", "Si 2.195 1.577 1.190", "F 0.934 -2.424 -1.073", "F -2.022 -0.459 -0.598", "O -2.279 1.945 0.625", "H -2.359 -2.400 -1.667", "H -1.567 -2.253 2.068", "H -0.339 -0.210 2.137", "H 0.828 -2.294 2.041", "H 1.676 0.156 -2.690", "H -0.599 0.512 -3.347", "H 0.274 1.622 -1.427", "H 2.744 1.351 2.550", "H 3.113 2.458 0.426", "H 2.072 0.276 0.491", "H -2.164 1.075 0.185", "H -1.385 2.193 0.902", "H 0.864 2.220 1.294"]}, "notes_on_the_results": {"doubts": ["The highest point of the climb is held point 1, and no saddle, so the barrier is only a rough one."]}, "run_times": ["search by a learned potential (OrbMol-v2) plus a model of solvation, 3 runs (12 to 21 atoms): 21 to 1,013 s each on 16 vCPUs (AMD EPYC, Intel Xeon).", "convergence of saddles, with the descents to their ends, by B3LYP-D4 in C-PCM water, in PySCF, 5 runs (21 atoms): 522 to 1,122 s each on 8 vCPUs (AMD EPYC).", "relaxation of the lowest candidates by B3LYP-D4 in C-PCM water, in PySCF, 5 runs (21 atoms): 53 to 347 s each on 8 vCPUs (AMD EPYC).", "vibrations by B3LYP-D4 in C-PCM water, in PySCF, 8 runs (15 to 21 atoms): 125 to 682 s each on 16 vCPUs (AMD EPYC, Intel Xeon).", "def2-TZVPD single points in PySCF, in four functionals in SMD water, and in ωB97M-V also in C-PCM and a vacuum, 15 runs (2 to 21 atoms): 11 to 616 s each on 4 vCPUs (AMD EPYC, Intel Xeon).", "relaxation of the lowest candidates by B3LYP-D4 in C-PCM water, in PySCF, 5 runs (2 to 15 atoms): 12 to 141 s each on 4 vCPUs (AMD EPYC).", "search by a learned potential (OrbMol-v2) plus a model of solvation, 3 runs (2 to 6 atoms): 11 to 308 s each on 4 vCPUs (AMD EPYC).", "vibrations by B3LYP-D4 in C-PCM water, in PySCF, 4 runs (2 to 12 atoms): 7 to 212 s each on 4 vCPUs (AMD EPYC)."]}